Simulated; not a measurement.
{"molecule": "[Cu(iPr-amd)]2", "what": "How (N,N'-diisopropylacetamidinato)copper dimer ionises, takes up an electron and breaks into ions, in the gas", "formula": "C16H34Cu2N4", "ligands": {"iPr-amd": "N,N'-diisopropylacetamidinato"}, "about": "Each species is calculated as one molecule in vacuum, in its lowest form found. Molecules are chosen to fill series, and some have never been made.", "series": ["The ions of the dimer of CuX, in the gas", "Ions by the loss of a monomer from the dimer of CuX, in the gas"], "method": {"program": "PySCF 2.15.1, with density fitting. Our own code converges most of its orbitals, by direct minimisation, moves the atoms, and does some of its sums in a faster order.", "structures": "Relaxed in ωB97X-D3(BJ) and def2-TZVP (def2-SVP on C and H past 12 atoms), with core potentials beyond Kr, and with diffuse s and p functions for an anion. Differences of its forces gave the harmonic vibrations. Hirshfeld's charges and spins rest on spherical, spin-restricted Hartree–Fock atoms in their ground configurations, with fractional fillings.", "search": "A neutral's shapes, conformers and spins were searched with the learned potential OrbMol-v2, and then with DFT. Each ion was relaxed in its likely spins, first in def2-SVP, from the neutral's structure, from forms that the potential proposed and, with up to 8 atoms, from stretched and bent ones. It's the lowest form that any start reached, even if its bonds changed. Other isomers weren't searched for, and may lie lower.", "energies": "Differences of single points on those structures, with all electrons and scalar relativity (X2C), in x2c-TZVPPall with diffuse s, p and d functions (on H, x2c-TZVPall with a diffuse s). Each electronic state is the lowest found in ωB97X-D3(BJ), and the other methods start from it. Open shells are unrestricted, and so is a singlet where that was found to lower it. The main method is ωB97M-V, whose VV10 term is added after convergence, and B2GP-PLYP is a double hybrid. Each species has the spin that is lowest in ωB97M-V, unless all three other functionals put another lower. PBE0, and r²SCAN more so, tend to spread a hole or an extra electron too widely, which makes such ions too stable. An anion counts only if it holds its electron, in ωB97M-V and at its own structure, since the energy of one that doesn't depends on the basis.", "shared_terms": "Every method's value includes the same spin–orbit shift, from two-component X2C with Boettger's screening, in a split-valence basis, with 30% exact and 70% non-collinear Slater exchange, whose spin part is scaled where a transition metal's spin would otherwise change. In tests that scaling itself lowered a state by up to 0.14 eV (2% of an ionisation energy), and which states had it isn't recorded. The shift can also miss much of a degenerate level's lowering, which matters most in small radicals of heavy metals. Adiabatic values and thresholds are for 0 K, with the same unscaled zero-point energies. Vertical ones have none. An affinity is positive where the anion lies below the neutral.", "neutrals_whose_search_was_refined_in_PBE0-D3(BJ)_in_dft": ["[Cu(iPr-amd)]2", "Cu(iPr-amd)"]}, "checks_against_measurements": ["On 24 measured vertical ionisation energies of transition metals' compounds (d⁰ and d¹⁰ halides and oxides, metallocenes and two carbonyls), ωB97M-V is off by a mean of 0.22 eV (2.3%), which passes the limit of 5% that was set beforehand, as do its trends. It had no case like this one, so this counts as unchecked.", "On 23 measured adiabatic ionisation energies of transition metals' compounds (small oxides, carbonyls, Cp compounds and three monofluorides), ωB97M-V is off by a mean of 0.22 eV (2.9%), which passes the limit of 5% that was set beforehand, as do its trends. It had no case like this one, so this counts as unchecked.", "On 16 measured thresholds of dissociative ionisation (of halomethanes, three hydrides and three carbonyls), ωB97M-V is off by a mean of 0.25 eV (2.1%), which passes the limit of 3% that was set beforehand, as do its trends. It had no case like this one, so this counts as unchecked.", "Vertical affinities and the other thresholds have no check of their own."], "check_of_the_search": "120 of these molecules, of up to 25 atoms, were drawn at random and calculated again from other starts, with twice the search. Of 63 main-group ones, 59 kept their ionisation energies and adiabatic affinity within 0.05 eV (about 0.5% of an ionisation energy), and in 1 a value changed by over 0.2 eV or only one search found the ion. Of 57 with a transition metal, 54 kept their ionisation energies and adiabatic affinity within 0.05 eV (about 0.5% of an ionisation energy), and in none a value changed by over 0.2 eV or only one search found the ion.", "check_in_a_second_code": "Psi4 1.11 repeated ωB97M-V's single points for 56 small molecules drawn at random, from its own first guess and with no search for the electronic state. Of 99 adiabatic ionisation energies and affinities, 88 agree within 0.02 eV (about 0.2% of an ionisation energy, or 1% of an affinity), and 9 differ by over 0.1 eV. In 8 of those Psi4's total energies are the higher, as they would be if it stopped in a higher state. The median difference is 0.3 meV. ", "doubts": ["Some of these results are doubtful; see the notes after them."], "ionisation": {"vertical_ionisation_energy": {"eV": {"ωB97M-V": 6.49, "PBE0-D3(BJ)": 6.13, "r²SCAN-D4": 5.78, "B2GP-PLYP-D3(BJ)": 7.36}, "agreement": "They agree on its sign, and span 1.58 eV (24% of ωB97M-V's).", "of_which_eV": {"spin–orbit": -0.01}}, "adiabatic_ionisation_energy": {"eV": {"ωB97M-V": 6.3, "PBE0-D3(BJ)": 6.05, "r²SCAN-D4": 5.86, "B2GP-PLYP-D3(BJ)": 7.06}, "agreement": "They agree on its sign, and span 1.20 eV (19% of ωB97M-V's).", "of_which_eV": {"zero-point": 0.03, "spin–orbit": -0.01}}, "the_ion's_relaxation_from_the_neutral's_structure_in_ωB97M-V_eV": -0.22, "the_orbital_that_is_emptied_in_ωB97M-V": {"percent_on": {"Cu 3d": 70, "Cu 4s": 15, "N 2p": 10}, "rms_radius_Å": 1.8, "without_that_electron_it_is_a": "doublet"}}, "attachment": {"notes": ["At the neutral's structure, [(Cu(iPr-amd))2]⁻ isn't bound in these calculations, so no vertical affinity is given.", "No form of [(Cu(iPr-amd))2]⁻ was found that holds its electron and lies less than 1 eV above [Cu(iPr-amd)]2, in ωB97X-D3(BJ) and without zero-point energy."]}, "breaking": {"a_threshold_is": "The least energy that an electron has to bring, for two parts at rest in their lowest forms. An ion can appear later than that, since no barrier or rate of breaking is calculated, and attachment happens only at the molecule's resonances, which aren't calculated either. A negative threshold means that the step gives out energy. To break a bond into neutrals or an ion pair, an electron usually has to excite the molecule first, which can take several eV more than the energy given. Only the breaks that are listed were calculated, and another, such as one within a ligand or the loss of H2 or HX, may need less.", "breaks": [{"parts": [{"species": "Cu(iPr-amd)", "name": "(N,N'-diisopropylacetamidinato)copper", "spins": {"Cu(iPr-amd)": "singlet", "Cu(iPr-amd)⁺": "doublet", "Cu(iPr-amd)⁻": "doublet"}, "in_ωB97M-V_eV": {"adiabatic ionisation energy": 6.68, "adiabatic electron affinity, to Cu(iPr-amd)⁻ (rearranged)": 0.8}, "notes": ["Cu(iPr-amd)⁻ has 1 stretched or broken Cu–N bond (4.15 Å).", "In the search's def2-SVP, the lowest form with the neutral's bonds is a doublet 0.4 eV higher, which may not be a minimum."]}], "thresholds": [{"bond dissociation energy at 0 K": "[Cu(iPr-amd)]2 → Cu(iPr-amd) + Cu(iPr-amd)", "eV": {"ωB97M-V": 4.13, "PBE0-D3(BJ)": 4.29, "r²SCAN-D4": 4.77, "B2GP-PLYP-D3(BJ)": 4.52}, "agreement": "They agree on its sign, and span 0.64 eV (15% of ωB97M-V's).", "of_which_eV": {"zero-point": -0.13, "spin–orbit": 0.0}}, {"dissociative ionisation": "e⁻ + [Cu(iPr-amd)]2 → Cu(iPr-amd)⁺ + Cu(iPr-amd) + 2 e⁻", "eV": {"ωB97M-V": 10.81, "PBE0-D3(BJ)": 10.84, "r²SCAN-D4": 11.27, "B2GP-PLYP-D3(BJ)": 11.32}, "agreement": "They agree on its sign, and span 0.51 eV (5% of ωB97M-V's).", "of_which_eV": {"zero-point": -0.15, "spin–orbit": 0.0}, "dissociation_energy_of_[(Cu(iPr-amd))2]⁺_into_these_in_ωB97M-V_eV": 4.52}, {"dissociative attachment": "e⁻ + [Cu(iPr-amd)]2 → Cu(iPr-amd)⁻ (rearranged) + Cu(iPr-amd)", "eV": {"ωB97M-V": 3.33, "PBE0-D3(BJ)": 3.39, "r²SCAN-D4": 3.67, "B2GP-PLYP-D3(BJ)": 3.68}, "agreement": "They agree on its sign, and span 0.35 eV (11% of ωB97M-V's).", "of_which_eV": {"zero-point": -0.17, "spin–orbit": 0.0}}, {"ion pair": "e⁻ + [Cu(iPr-amd)]2 → Cu(iPr-amd)⁺ + Cu(iPr-amd)⁻ (rearranged) + e⁻", "eV": {"ωB97M-V": 10.02, "PBE0-D3(BJ)": 9.93, "r²SCAN-D4": 10.17, "B2GP-PLYP-D3(BJ)": 10.49}, "agreement": "They agree on its sign, and span 0.56 eV (6% of ωB97M-V's).", "of_which_eV": {"zero-point": -0.19, "spin–orbit": 0.0}}]}]}, "structures": [{"species": "[Cu(iPr-amd)]2", "spin": "singlet", "in_ωB97X-D3(BJ)": {"parts": [{"part": "Cu", "count": 1, "Hirshfeld_charge_e": 0.28}, {"part": "Cu", "count": 1, "distances_Å": {"Cu–Cu": 2.441}, "Hirshfeld_charge_e": 0.28}, {"part": "iPr-amd", "count": 2, "distances_Å": {"Cu–N": [1.905, 1.906, 3.042, 3.043]}, "Hirshfeld_charge_e": -0.28}], "zero_point_energy_eV": 13.463, "atoms_Å": "Cu 0.000 0.000 0.000; C -3.074 0.018 -0.018; C -2.486 0.511 -1.342; C -2.430 2.041 -1.384; N -1.150 -0.061 -1.518; C -0.720 -0.490 -2.700; C -1.600 -0.329 -3.932; N 0.472 -1.065 -2.810; C 0.953 -1.613 -4.079; C 1.863 -0.609 -4.791; C 1.685 -2.930 -3.815; H -3.097 -1.081 0.010; H -4.098 0.399 0.124; H -2.465 0.365 0.833; H -3.167 0.161 -2.134; H -2.035 2.395 -2.350; H -1.753 2.410 -0.596; H -3.425 2.489 -1.228; H -2.251 0.548 -3.848; H -0.997 -0.201 -4.838; H -2.240 -1.215 -4.073; H 0.108 -1.855 -4.743; H 2.718 -0.356 -4.142; H 2.254 -1.016 -5.739; H 1.326 0.328 -5.008; H 2.573 -2.763 -3.183; H 2.023 -3.389 -4.757; H 1.028 -3.640 -3.290; Cu 1.718 -1.067 -1.367; C 4.793 -1.094 -1.345; C 4.200 -1.586 -0.023; C 4.138 -3.115 0.018; N 2.867 -1.008 0.151; C 2.438 -0.576 1.332; C 3.318 -0.738 2.564; N 1.246 0.001 1.441; C 0.768 0.554 2.709; C -0.141 -0.447 3.428; C 0.035 1.870 2.440; H 4.821 0.006 -1.372; H 5.816 -1.478 -1.486; H 4.183 -1.436 -2.198; H 4.882 -1.239 0.770; H 3.740 -3.469 0.982; H 3.462 -3.481 -0.773; H 5.131 -3.567 -0.137; H 3.956 -1.625 2.486; H 2.717 -0.848 3.473; H 3.972 0.140 2.694; H 1.614 0.800 3.371; H -0.997 -0.703 2.781; H -0.531 -0.036 4.374; H 0.397 -1.382 3.649; H -0.855 1.699 1.811; H -0.302 2.333 3.381; H 0.690 2.578 1.911"}}, {"species": "[(Cu(iPr-amd))2]⁺", "spin": "doublet", "⟨S²⟩_in_ωB97M-V": 0.79, "starts_relaxed": {"by the learned potential": 34, "by DFT": 3}, "in_ωB97X-D3(BJ)": {"parts": [{"part": "Cu", "count": 1, "Hirshfeld_charge_e": 0.49, "Hirshfeld_spin": 0.41}, {"part": "Cu", "count": 1, "distances_Å": {"Cu–Cu": 2.326}, "Hirshfeld_charge_e": 0.5, "Hirshfeld_spin": 0.42}, {"part": "iPr-amd", "count": 2, "distances_Å": {"Cu–N": [1.867, 1.87, 2.933, 2.933]}, "Hirshfeld_charge_e": 0.0, "Hirshfeld_spin": 0.09}], "zero_point_energy_eV": 13.493, "atoms_Å": "Cu 0.000 0.000 0.000; C 1.062 -4.347 -1.681; C 1.310 -3.198 -2.659; C 2.755 -3.193 -3.159; N 0.977 -1.942 -1.969; C 0.610 -0.825 -2.585; C 0.618 -0.712 -4.090; N 0.250 0.214 -1.841; C -0.029 1.544 -2.403; C -1.529 1.735 -2.632; C 0.535 2.597 -1.448; H 1.737 -4.279 -0.805; H 0.021 -4.348 -1.322; H 1.268 -5.319 -2.151; H 0.627 -3.341 -3.511; H 3.001 -4.140 -3.663; H 3.453 -3.064 -2.315; H 2.935 -2.372 -3.868; H 1.497 -0.130 -4.408; H -0.279 -0.192 -4.450; H 0.670 -1.690 -4.578; H 0.497 1.654 -3.363; H -1.934 0.970 -3.310; H -2.077 1.660 -1.678; H -1.739 2.726 -3.064; H 0.041 2.542 -0.461; H 1.617 2.460 -1.302; H 0.360 3.612 -1.833; Cu 1.298 -1.925 -0.129; C -2.519 -0.748 2.517; C -1.356 0.247 2.499; C -1.737 1.531 1.766; N -0.185 -0.336 1.828; C 0.681 -1.128 2.454; C 0.663 -1.218 3.960; N 1.549 -1.809 1.719; C 2.671 -2.585 2.270; C 2.239 -4.009 2.619; C 3.797 -2.578 1.235; H -2.815 -1.007 1.487; H -2.244 -1.681 3.031; H -3.396 -0.321 3.029; H -1.094 0.518 3.534; H -2.616 2.007 2.225; H -2.014 1.314 0.716; H -0.910 2.257 1.775; H 0.795 -0.219 4.399; H 1.445 -1.875 4.351; H -0.307 -1.607 4.301; H 3.054 -2.085 3.173; H 1.429 -4.013 3.364; H 1.867 -4.529 1.721; H 3.082 -4.589 3.024; H 3.483 -3.083 0.301; H 4.107 -1.551 0.990; H 4.676 -3.128 1.603"}}], "notes_on_the_results": {"doubts": ["The double hybrid lies 0.87 eV outside the other functionals' range for the vertical ionisation energy (and over 0.6 eV for the adiabatic ionisation energy). Either side may be wrong, as where one determinant describes a species badly.", "In the reference determinant of B2GP-PLYP-D3(BJ), [(Cu(iPr-amd))2]⁺ is a mixture of spins (⟨S²⟩ is 0.92, against 0.75 for a pure doublet), which makes B2GP-PLYP-D3(BJ) less sure.", "In r²SCAN-D4, [(Cu(iPr-amd))2]⁺ slid away from the electronic state that it started in.", "In the reference determinant of B2GP-PLYP-D3(BJ), [(Cu(iPr-amd))2]⁺ at the neutral's structure is a mixture of spins (⟨S²⟩ is 0.96, against 0.75 for a pure doublet), which makes B2GP-PLYP-D3(BJ) less sure.", "In ωB97M-V, PBE0-D3(BJ) and r²SCAN-D4, [(Cu(iPr-amd))2]⁺ at the neutral's structure slid away from the electronic state that it started in."]}, "run_times": ["ωB97X-D3(BJ) relaxations of a neutral species, with its vibrations, and its single points in four functionals and with spin–orbit coupling, and its ions at that structure, its Hartree–Fock orbitals and its dipole in small fields, in PySCF (56 atoms): 11,929 s on 60 vCPUs (Intel Xeon).", "search over the ions' shapes, conformers and spins, with the learned potential OrbMol-v2, 2 runs (28 to 56 atoms): 147 to 930 s each on 4 vCPUs (AMD EPYC).", "ωB97X-D3(BJ) relaxations of a cation, with its vibrations, and its single points in four functionals and with spin–orbit coupling, in PySCF (56 atoms): 16,381 s on 60 vCPUs (AMD EPYC).", "ωB97X-D3(BJ) relaxations of an anion, in PySCF (56 atoms): 6,791 s on 60 vCPUs (AMD EPYC).", "ωB97X-D3(BJ) relaxations of a neutral species, with its vibrations, and its single points in four functionals and with spin–orbit coupling, and its ions at that structure, its Hartree–Fock orbitals and its dipole in small fields, in PySCF (28 atoms): 1,352 s on 16 vCPUs (AMD EPYC).", "ωB97X-D3(BJ) relaxations of a cation, with its vibrations, and its single points in four functionals and with spin–orbit coupling, in PySCF (28 atoms): 3,000 s on 16 vCPUs (AMD EPYC).", "ωB97X-D3(BJ) relaxations of an anion, with its vibrations, and its single points in four functionals and with spin–orbit coupling, in PySCF (28 atoms): 2,702 s on 16 vCPUs (AMD EPYC)."]}